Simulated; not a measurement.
{"formula": "Bi2PdO5", "space_group": "Pnma", "property": "Bader charges", "method": {"name": "r²SCAN, with Bader's analysis of the density", "program": "our DFT code", "known_error": "In our tests on over 100 crystals, our DFT code's and VASP's mean charges of an element differed by 0.01 e in the median, and by about 0.3 e at most, in perchlorates, where our DFT code's match a calculation with all the electrons."}, "notes": ["Sites are numbered by element in the order of the structure's list, and are given only where an element's atoms differ by 0.05 e or more.", "A Bader charge is not an oxidation state: in a salt it's usually smaller, and in an alloy it also counts how the atoms share the space.", "Our own script averages the atoms' charges, and gives any maximum of the density on a bond between two like atoms of a non-metal or metalloid to those atoms.", "The values leave out spin–orbit coupling."], "caution": "The crystal's structure or ground state is in some doubt; see the notes after the results.", "values": {"mean_charges_e": {"Bi": 1.91, "Pd": 1.53, "O": -1.07}, "charges_of_unlike_sites_e": {"Bi1": 1.88, "Bi2": 1.94, "O1": -1.06, "O2": -1.05, "O3": -1.12, "O4": -1.24, "O5": -0.88}, "mean_basin_volumes_Å3": {"Bi": 20.6, "Pd": 11.1, "O": 13.4}}, "structure": {"cell": {"a": 8.382, "b": 3.838, "c": 14.818}, "sites": [["Bi", "4c", 0.1523, 0.25, 0.0669], ["Bi", "4c", 0.199, 0.25, 0.7543], ["Pd", "4c", 0.0684, 0.25, 0.4278], ["O", "4c", 0.1925, 0.25, 0.3155], ["O", "4c", 0.2669, 0.25, 0.4955], ["O", "4c", 0.3631, 0.25, 0.1476], ["O", "4c", 0.3957, 0.25, 0.6651], ["O", "4c", 0.4275, 0.25, 0.9574]], "relaxed_in": "r²SCAN", "starting_structure": "a calculated one from the Alexandria database"}, "ground_state": {"method": "r²SCAN", "program": "our DFT code", "energy_above_hull_meV_per_atom": 106, "magnetic_order": "none"}, "notes_on_the_results": {"notes": ["The remaining notes are on the crystal's structure and ground state.", "The crystal's relaxation moved far from the starting structure.", "The ground state's band edges weren't searched for again with spin–orbit coupling, so its gap with that may be too wide.", "In r²SCAN, a gap as narrow as this crystal's is often half the real one, or less."]}, "run_times": {"this_property": ["Our DFT code, r²SCAN single point with Bader charges (32 atoms, 84 k-points): 17 s on 16 vCPUs (Intel Xeon)."]}}